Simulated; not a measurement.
{"formula": "Zr2Se", "space_group": "P4/nmm", "property": "magnetic moments under pressure", "method": {"name": "r²SCAN, from cells of slightly less and more volume with the shape and atoms relaxed, at 0 K", "program": "dft", "known_error": "In our tests of r²SCAN on three strongly magnetic metals, the net moment's fall with pressure was within 12% of the measured one in two of them, but three times too small in YFe₂, and in 29 crystals whose d ln m/d ln V was 1 or more, another meta-GGA found no magnetic order in half, and typically differed by a factor of two in the rest."}, "notes": ["The remaining notes are on the crystal's structure and ground state.", "r²SCAN can give a metal moments that are too large, or that the real one lacks, and can choose the wrong order."], "caution": "Some of these results are doubtful; see the notes after them.", "values": {"log_moment_slope_with_log_volume": null, "hydrostatic_bulk_modulus_GPa": 86.2}, "structure": {"origin_choice": 2, "cell": {"a": 3.73, "c": 9.319}, "sites": [["Zr", "2c", 0.25, 0.25, 0.0753], ["Zr", "2c", 0.25, 0.25, 0.714], ["Se", "2c", 0.25, 0.25, 0.3774]], "relaxed_in": "r²SCAN", "starting_structure": "a calculated one from the Alexandria database"}, "ground_state": {"method": "r²SCAN", "program": "dft", "energy_above_hull_meV_per_atom": 72, "magnetic_order": "ferromagnetic", "kind_of_order_is_decided_in_this_method": false}, "notes_on_the_results": {"notes": ["With 2% less and more volume (steps of 0.02 in ln V), and the shape and atoms relaxed, in the same magnetic order, the pressure changes by +1.86 and −1.59 GPa, which is a bulk modulus of 86.2 GPa. Each 1% of volume changes a by 0.17% and c by 0.66%.", "The integral of the spin density's size, which is 0.18 μB per atom, changes by −12.65% when squeezed and by +5.23% when stretched. Those make no single slope, as where the spin state changes. The squeezed side alone gives a d ln m/d ln V of 6.32 and the stretched side 2.62, and neither counts as a result.", "The remaining notes are on the crystal's structure and ground state.", "The crystal lies 72 meV per atom above another structure of this formula, a measured one (COD 2107069) in space group Pnnm.", "The magnetic order is undecided, since the lowest states are too close to rank with confidence."]}, "run_times": {"this_property": ["r²SCAN relaxation in a fixed cell, 7 runs (6 atoms, 726 k-points, spin-polarised): from 16 s (4 steps) to 28 s (5 steps) on 16 vCPUs (Intel Xeon), summing to 2.6 min."]}}